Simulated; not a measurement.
{"formula": "MgZn2O3", "space_group": "P-3m1", "property": "Bader charges", "method": {"name": "r²SCAN, with Bader's analysis of the density", "program": "our DFT code", "known_error": "In our tests on over 100 crystals, our DFT code's and VASP's mean charges of an element differed by 0.01 e in the median, and by about 0.3 e at most, in perchlorates, where our DFT code's match a calculation with all the electrons."}, "notes": ["Sites are numbered by element in the order of the structure's list, and are given only where an element's atoms differ by 0.05 e or more.", "A Bader charge is not an oxidation state: in a salt it's usually smaller, and in an alloy it also counts how the atoms share the space.", "Our own script averages the atoms' charges, and gives any maximum of the density on a bond between two like atoms of a non-metal or metalloid to those atoms.", "The remaining notes are on the crystal's structure and ground state.", "The gap in r²SCAN is typically 20 to 30% too narrow, by our tests."], "caution": "The crystal's structure or ground state is in some doubt; see the notes after the results.", "values": {"mean_charges_e": {"Mg": 1.75, "Zn": 1.33, "O": -1.47}, "charges_of_unlike_sites_e": {"O1": -1.34, "O2": -1.53}, "mean_basin_volumes_Å3": {"Mg": 4.5, "Zn": 8.5, "O": 12.0}}, "structure": {"cell": {"a": 3.006, "c": 7.342}, "sites": [["Mg", "1a", 0, 0, 0], ["Zn", "2d", "1/3", "2/3", 0.3317], ["O", "1b", 0, 0, 0.5], ["O", "2d", "1/3", "2/3", 0.8386]], "relaxed_in": "r²SCAN", "starting_structure": "a calculated one from the Alexandria database"}, "ground_state": {"method": "r²SCAN", "program": "our DFT code", "energy_above_hull_meV_per_atom": 68, "magnetic_order": "none"}, "notes_on_the_results": {"notes": ["The remaining notes are on the crystal's structure and ground state.", "Another structure of this formula, one from Alexandria in space group Cc, lies 21 meV per atom below the crystal."]}, "run_times": {"this_property": ["Our DFT code, r²SCAN single point with Bader charges (6 atoms, 576 k-points): 5 s on 4 vCPUs (AMD EPYC)."]}}